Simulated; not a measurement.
{"formula": "ScMg14Zr", "space_group": "P4/mmm", "property": "plasma frequency and Fermi velocity", "method": {"name": "r²SCAN", "program": "The DFT code and BoltzTraP2 26.3.1", "known_error": "In our tests on 28 metals, its plasma frequencies missed the measured ones by 13% in the median and were mostly too high, most of all in the magnets Fe and FeSn, at 1.7 and 2.6 times the measured."}, "notes": ["BoltzTraP2 interpolated the bands from 990 irreducible k-points. The sums over the Fermi surface are at 300 K, without spin–orbit coupling. The plasma frequency is Drude's, unscreened. All electrons are taken to have one mean free path λ, which isn't calculated. Correlations that make electrons heavier are left out."], "structure": {"cell": {"a": 6.825, "c": 7.68}, "sites": [["Sc", "1a", 0, 0, 0], ["Mg", "1b", 0, 0, 0.5], ["Mg", "1d", 0.5, 0.5, 0.5], ["Mg", "2e", 0, 0.5, 0.5], ["Mg", "2f", 0, 0.5, 0], ["Mg", "8r", 0.2522, 0.2522, 0.2528], ["Zr", "1c", 0.5, 0.5, 0]], "relaxed_in": "r²SCAN", "starting_structure": "a calculated one from the Alexandria database"}, "values": {"plasma_frequency_eV": 3.63, "rms_fermi_velocity_1e5_m_per_s": 4.54, "resistivity_times_mean_free_path_1e-16_ohm_m2": 18.9, "lowest_plasma_frequency_eV": 3.21, "highest_plasma_frequency_eV": 3.82, "resistivity_times_mean_free_path_along_best_axis_1e-16_ohm_m2": 17.8, "resistivity_times_mean_free_path_along_worst_axis_1e-16_ohm_m2": 21.5}, "ground_state": {"method": "r²SCAN", "program": "dft", "energy_above_hull_meV_per_atom": 31, "magnetic_order": "none", "kind_of_order_is_decided_in_this_method": false}, "notes_on_the_results": {"notes": ["The plasma frequency is 3.82 eV in the ab plane and 3.21 along c, with a root mean square of 3.63. On their own k-mesh, these sums have 0.55 states per eV and atom at the Fermi level.", "The resistivity times λ is 17.8 × 10⁻¹⁶ Ω m² in the ab plane and 21.5 along c, with a harmonic mean of 18.9."]}, "run_times": {"this_property": ["r²SCAN single point with band energies, 9 runs (16 atoms, 128 k-points): from 4 s (bands at 30 k-points) to 43 s (bands at 990 k-points) on 16 vCPUs, summing to 3.0 min.", "BoltzTraP2, band interpolation and Boltzmann transport, 5 runs (16 atoms): from 3 s (8 bands, 30 irreducible k-points) to 12 s (9 bands, 990 irreducible k-points) on 4 vCPUs (AMD EPYC), summing to 33 s.", "Together these used 50 vCPU-minutes."]}}